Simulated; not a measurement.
{"formula": "Ti4TaN4", "space_group": "I4/m", "property": "Raman spectrum", "method": {"name": "harmonic modes at Γ, from force constants by perturbation theory in r²SCAN", "program": "The DFT code, with our own scripts for the modes and their symmetries", "known_error": "In our tests on 8 metals, half of 23 measured Raman lines were met within 2.1%, but three were 13 to 15% off."}, "notes": ["Only a few kinds of bond are examined in naming a mode's motion, so it may also stretch others.", "The lines' areas aren't calculated.", "The k-points can move a metal's low modes far: in our tests a denser mesh raised one by half in one metal, and made a large imaginary one real in another.", "The values leave out spin–orbit coupling."], "caution": "Some of these results are doubtful; see the notes after them.", "structure": {"cell": {"a": 6.682, "c": 4.283}, "sites": [["Ti", "8h", 0.194, 0.3994, 0], ["Ta", "2a", 0, 0, 0], ["N", "8h", 0.1011, 0.6972, 0]], "relaxed_in": "r²SCAN", "starting_structure": "a calculated one from the Alexandria database"}, "values": {"lines_allowed_by_symmetry": 10, "strongest_line_cm-1": null, "strongest_line_percent_of_area": null, "strongest_line_efficiency_1e-9_per_cm_per_sr": null, "total_efficiency_1e-9_per_cm_per_sr": null, "lines": [{"frequency_cm-1": 226, "symmetry": "Ag", "kinetic_energy_and_motion": "Ti 100%"}, {"frequency_cm-1": 237, "symmetry": "Bg", "kinetic_energy_and_motion": "Ti 98%"}, {"frequency_cm-1": 278, "symmetry": "Eg", "kinetic_energy_and_motion": "Ti 91%"}, {"frequency_cm-1": 311, "symmetry": "Ag", "kinetic_energy_and_motion": "Ti 97%"}, {"frequency_cm-1": 327, "symmetry": "Bg", "kinetic_energy_and_motion": "Ti 97%"}, {"frequency_cm-1": 530, "symmetry": "Eg", "kinetic_energy_and_motion": "N 91%; stretches Ti–N"}, {"frequency_cm-1": 570, "symmetry": "Ag", "kinetic_energy_and_motion": "N 98%; stretches Ti–N"}, {"frequency_cm-1": 573, "symmetry": "Bg", "kinetic_energy_and_motion": "N 96%; stretches Ti–N"}, {"frequency_cm-1": 608, "symmetry": "Bg", "kinetic_energy_and_motion": "N 100%; stretches Ti–N"}, {"frequency_cm-1": 624, "symmetry": "Ag", "kinetic_energy_and_motion": "N 99%"}], "optical_modes_by_where_symmetry_allows_them": {"Raman": "4Ag + 4Bg + 2Eg", "infrared": "2Au + 4Eu", "neither Raman nor infrared": "2Bu"}}, "ground_state": {"method": "r²SCAN", "program": "dft", "energy_above_hull_meV_per_atom": 40, "magnetic_order": "none"}, "notes_on_the_results": {"notes": ["In r²SCAN the crystal has no gap, so any laser would be in resonance.", "A separate calculation of its harmonic spectrum, by frozen waves, found no imaginary mode at its own wavevectors."]}, "run_times": {"this_property": ["r²SCAN DFPT Γ-point phonons with their ground state (9 atoms, 1,215 k-points): 7.5 min on 16 vCPUs (AMD EPYC)."]}}